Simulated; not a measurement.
{"formula": "Y5Si3N9", "space_group": "Cmce", "property": "electric field gradients and quadrupole couplings", "method": {"name": "r²SCAN", "program": "dft", "known_error": "In our tests on 74 crystals, 83 quadrupole couplings of various elements lay typically 10% from the measured ones, and within 25% four times in five, though small ones can be far off."}, "notes": ["The gradients are for atoms at rest. Vzz is the tensor's principal value of largest size. A coupling is the size of eQVzz/h, for the isotope's tabulated quadrupole moment Q (Stone, IAEA, INDC(NDS)-0833, 2021). A site's number counts its element's sites in the structure's order.", "The remaining notes are on the crystal's structure and ground state.", "The gap in r²SCAN is typically 20 to 30% too narrow, by our tests."], "caution": "Some of these results are doubtful; see the notes after them.", "values": {"sites": {"Y1": {"Vzz_1e21_V_per_m2": 7.04, "asymmetry": 0.78}, "Y2": {"Vzz_1e21_V_per_m2": 7.47, "asymmetry": 0.3}, "Y3": {"Vzz_1e21_V_per_m2": -14.8, "asymmetry": 0.28}, "Y4": {"Vzz_1e21_V_per_m2": -7.5, "asymmetry": 0.31}, "Si1": {"Vzz_1e21_V_per_m2": -3.04, "asymmetry": 0.6}, "Si2": {"Vzz_1e21_V_per_m2": 2.11, "asymmetry": 0.9}, "Si3": {"Vzz_1e21_V_per_m2": -1.87, "asymmetry": 0.35}, "N1": {"Vzz_1e21_V_per_m2": -1.79, "asymmetry": 0.75, "Vzz_axis": "at 43° to its shortest bond (to Si)", "isotope": "14N", "quadrupole_coupling_size_MHz": 0.883, "highest_NQR_line_MHz": 0.829}, "N2": {"Vzz_1e21_V_per_m2": -0.66, "asymmetry": 0.54, "Vzz_axis": "at 27° to its shortest bond (to Si)", "isotope": "14N", "quadrupole_coupling_size_MHz": 0.324, "highest_NQR_line_MHz": 0.287}, "N3": {"Vzz_1e21_V_per_m2": 1.69, "asymmetry": 0.66, "Vzz_axis": "along c", "isotope": "14N", "quadrupole_coupling_size_MHz": 0.833, "highest_NQR_line_MHz": 0.762}, "N4": {"Vzz_1e21_V_per_m2": 1.99, "asymmetry": 0.77, "Vzz_axis": "at 44° to its shortest bond (to Si)", "isotope": "14N", "quadrupole_coupling_size_MHz": 0.983, "highest_NQR_line_MHz": 0.926}, "N5": {"Vzz_1e21_V_per_m2": 1.26, "asymmetry": 0.74, "Vzz_axis": "at 78° to its shortest bond (to Si)", "isotope": "14N", "quadrupole_coupling_size_MHz": 0.621, "highest_NQR_line_MHz": 0.58}, "N6": {"Vzz_1e21_V_per_m2": 1.47, "asymmetry": 0.2, "Vzz_axis": "at 40° to its shortest bond (to Si)", "isotope": "14N", "quadrupole_coupling_size_MHz": 0.728, "highest_NQR_line_MHz": 0.582}}}, "structure": {"cell": {"a": 10.281, "b": 10.913, "c": 15.314}, "sites": [["Y", "8d", 0.2053, 0, 0], ["Y", "8f", 0, 0.004, 0.1692], ["Y", "8f", 0, 0.01, 0.6093], ["Y", "16g", 0.2073, 0.2368, 0.3694], ["Si", "8e", 0.25, 0.4626, 0.25], ["Si", "8f", 0, 0.2374, 0.7243], ["Si", "8f", 0, 0.2433, 0.5156], ["N", "8f", 0, 0.1337, 0.9443], ["N", "8f", 0, 0.1481, 0.2997], ["N", "8f", 0, 0.2062, 0.1211], ["N", "16g", 0.1264, 0.1403, 0.738], ["N", "16g", 0.1346, 0.1451, 0.5026], ["N", "16g", 0.2307, 0.0364, 0.1519]], "relaxed_in": "r²SCAN", "starting_structure": "a calculated one from the Materials Project"}, "ground_state": {"method": "r²SCAN", "program": "dft", "energy_above_hull_meV_per_atom": 75, "magnetic_order": "none"}, "notes_on_the_results": {"notes": ["By Löwdin's projections, N1's p orbital along the axis of Vzz holds 1.50 electrons, and the two across it 1.47 each on average; N3's p orbital along the axis of Vzz holds 1.44 electrons, and the two across it 1.56 each on average; N4's p orbital along the axis of Vzz holds 1.47 electrons, and the two across it 1.55 each on average. These counts move charge from anions to cations, so they compare only between sites with like neighbours, and to about 0.03 electron. In our tests an imbalance of under 0.2 electron followed the gradient poorly.", "Where the asymmetry is near 1, Vzz's sign and axis say little."]}, "run_times": {"this_property": ["r²SCAN single point with electric field gradients (68 atoms, 48 k-points): 20 s on 16 vCPUs (AMD EPYC).", "r²SCAN single point (68 atoms, 48 k-points): 46 s on 16 vCPUs (AMD EPYC).", "Together these used 18 vCPU-minutes."]}}